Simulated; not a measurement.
{"formula": "La2B8O15", "space_group": "P2/c", "property": "quasiparticle band gap", "method": {"name": "G₀W₀ from r²SCAN with the DFT code's correction for the incomplete basis and the self-energy's off-diagonal terms, without phonons or spin–orbit coupling, but for the values that name the coupling", "program": "The DFT code, with the basis correction and the off-diagonal terms from", "known_error": "In our tests on 3 compounds of La or Th, G₀W₀ from r²SCAN with the basis correction and the off-diagonal terms missed 3 measured band gaps by 0.4 eV on average (by 7% in the median) and by 0.6 at worst, and was always too wide. Spin–orbit coupling was included in those tests."}, "notes": ["For the gap with spin–orbit coupling, each band edge is moved as the coupling moves it in r²SCAN.", "G₀W₀'s conduction bottom may be another state than r²SCAN's. So any part of the coupling's effect that comes from lowering that bottom, and not from raising the valence top, may not apply.", "Excitons absorb light below this gap: by some tens of meV in a covalent semiconductor, by up to several tenths of an eV in an oxide, and by 1 to 4 eV where molecular ions or separate groups, such as NO₂⁻ or VO₄³⁻, hold them.", "Coordinates of k are in the reciprocal axes of the conventional cell."], "caution": "Some of these results are doubtful; see the notes after them.", "structure": {"cell": {"a": 9.203, "b": 4.221, "c": 12.517, "beta": 116.62}, "sites": [["La", "4g", 0.1444, 0.2339, 0.4475], ["B", "4g", 0.1072, 0.2862, 0.7043], ["B", "4g", 0.2838, 0.2305, 0.2345], ["B", "4g", 0.4048, 0.2823, 0.8733], ["B", "4g", 0.4157, 0.2081, 0.087], ["O", "2e", 0, 0.8467, 0.25], ["O", "4g", 0.0295, 0.2412, 0.5792], ["O", "4g", 0.1418, 0.3788, 0.2355], ["O", "4g", 0.2755, 0.1185, 0.7644], ["O", "4g", 0.2889, 0.2734, 0.123], ["O", "4g", 0.3407, 0.3085, 0.9607], ["O", "4g", 0.4266, 0.3777, 0.3388], ["O", "4g", 0.4454, 0.1277, 0.5916]], "relaxed_in": "r²SCAN", "starting_structure": "a calculated one from the Materials Project"}, "values": {"band_gap_eV": 8.22, "gap_type": "direct, or nearly so", "valence_top_at": "zone-boundary point k = (0.5, 0, 0)", "conduction_bottom_at": "zone-boundary point k = (0.5, 0, 0)", "least_direct_gap_eV": 8.22, "numerical_error_eV": 0.26, "quasiparticle_weight_at_valence_top": 0.8, "quasiparticle_weight_at_conduction_bottom": 0.83, "gap_between_the_same_states_in_r²SCAN_eV": 6.44, "gap_between_the_same_states_with_bare_exchange_eV": 17.7, "band_gap_with_spin_orbit_eV": 8.16, "least_direct_gap_with_spin_orbit_eV": 8.16}, "ground_state": {"method": "r²SCAN", "program": "dft", "energy_above_hull_meV_per_atom": 10, "band_gap_eV": 5.19, "magnetic_order": "none"}, "notes_on_the_results": {"notes": ["Other k-points, in another valley or along a flat band, lie so near an edge in energy that whether the gap is direct is too close to tell. Taken at face value, the valence band is about as high at Γ as at the zone-boundary point k = (0.5, 0, 0), and the conduction band is 0.06 eV higher at the zone-boundary point k = (0.5, 0, −0.5) than at the zone-boundary point k = (0.5, 0, 0).", "In r²SCAN the valence-band top is at Γ, where G₀W₀'s band is too near its own top to tell which is higher.", "In r²SCAN the conduction-band bottom is at Γ, where G₀W₀'s band is too near its own bottom to tell which is lower.", "G₀W₀ changes the order of the bands at the bottom's k-point: another state there starts 1.25 eV lower in r²SCAN, but G₀W₀ lifts it further.", "On 12 k-points, with the screening and the empty bands cut off at 100 eV, G₀W₀'s gap is an unconverged 8.52 eV between the two states that form the edges with the basis correction, but before the bands mix. Extrapolating the mesh, from 8 and 12 points, changes that by −0.01 eV. The DFT code's own correction for the incomplete basis, taken from two further runs on that finer mesh, one without it and one with it and with the program's own choice of bands and screening cutoff, changes it by +0.34 eV. The self-energy's off-diagonal terms, which let the bands mix, are from one more run on that mesh, with more bands, and change the gap by −0.62 eV. The numerical error is about ±0.26 eV, mostly from the basis. The basis's share of that error isn't measured for this crystal, but is taken as 40% of the correction, and at least 0.25 eV. That of the mixing is taken as 1% of the gap.", "Leaving out phonons usually makes so wide a gap wider than the real one, but G₀W₀ itself can fall short here, and the two errors then partly cancel: against measured gaps with the phonons' narrowing removed, G₀W₀ from r²SCAN (with an extrapolated basis) was 0.3 eV too narrow in MgO and 0.9 in LiF.", "r²SCAN can mix the empty f levels of La with the d levels, which the off-diagonal terms can undo.", "The weights Z, the gaps between the same states and any remark on the bands' order are for the states before they mix.", "The compact f levels of La converge very slowly with the basis in GW, so where they form a band edge, the gap rests on the DFT code's correction for that basis, and may be off by a few tenths of an eV.", "The quasiparticle equation is linearised, but for the off-diagonal terms' effect, which is the difference between its roots with and without them. The weights Z are from the runs without the basis correction.", "The DFT code gives the quasiparticle levels and their correction for the basis, and our own scripts extrapolate them in k-points and interpolate them onto a denser mesh of k-points."]}, "run_times": {"this_property": ["G₀W₀@r²SCAN quasiparticle energies with their ground state, 2 runs (50 atoms, 1,123 bands, 100 eV screening cutoff): 43 s (8 k-points) and 1.9 min (12 k-points) on 16 vCPUs (AMD EPYC).", "r²SCAN single point with band energies (50 atoms, 24 k-points, bands at 5 k-points): 10 s on 16 vCPUs (AMD EPYC).", "G₀W₀@r²SCAN quasiparticle energies without the basis correction, with their ground state (50 atoms, 12 k-points, 1,123 bands, 100 eV screening cutoff): 3.0 min on 4 vCPUs (Intel Xeon).", "G₀W₀@r²SCAN quasiparticle energies with the basis correction, with their ground state (50 atoms, 12 k-points, 795 bands, 101 eV screening cutoff): 3.6 min on 4 vCPUs (Intel Xeon).", "G₀W₀@r²SCAN quasiparticle energies with the basis correction and off-diagonal terms, with their ground state (50 atoms, 12 k-points, 1,072 bands, 101 eV screening cutoff): 22 min on 4 vCPUs (Intel Xeon).", "r²SCAN+SOC single point with band energies (50 atoms, 24 k-points, with a search for the band edges over many further k-points): 34 s on 16 vCPUs (AMD EPYC).", "Together these used 2.8 vCPU-hours."]}}